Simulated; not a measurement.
{"formula": "ScTi3Pd12", "space_group": "P4/mmm", "property": "optical response and colour of a metal", "method": {"name": "r²SCAN", "program": "dft", "known_error": "In our tests on 21 metals, its reflectance near 633 nm missed the measured one by 4 percentage points in the median, but by 19 to 28 in copper, TiN and AuAl₂, and in an earlier test by 38 in VN."}, "notes": ["The spectrum is that of independent particles, without local fields or spin–orbit coupling. The free electrons' damping isn't calculated, but taken as 0.1 eV. The transitions between bands are smeared by 0.1 eV, and their lifetimes, which would smooth peaks and dips, are left out.", "A reflectance is a flat surface's at normal incidence, and the colour is that of its mirror reflection in daylight. They and ε are means over polarisations. The film is free-standing and has that mean ε, and the sunlight is AM1.5G. The sphere is far smaller than the wavelength, and a value for a range is a mean over photon energy. The dip is the lowest clear local minimum from 390 to 750 nm, and its place is only rough.", "The lowest plasmon is taken as the first energy at which ε₁ rises through zero with an ε₂ under 2, or under 5 if that zero is sharp. The strongest peak of energy loss can lie far higher. Over 8 eV ε₁ often grazes zero, so the plasmon can be many eV wide, and another zero could have counted. Its energy hasn't been tested against measurement."], "structure": {"cell": {"a": 3.912, "c": 15.647}, "sites": [["Sc", "1a", 0, 0, 0], ["Ti", "1b", 0, 0, 0.5], ["Ti", "2g", 0, 0, 0.2493], ["Pd", "1c", 0.5, 0.5, 0], ["Pd", "1d", 0.5, 0.5, 0.5], ["Pd", "2h", 0.5, 0.5, 0.2538], ["Pd", "4i", 0, 0.5, 0.1309], ["Pd", "4i", 0, 0.5, 0.3769]], "relaxed_in": "r²SCAN", "starting_structure": "a calculated one from the Alexandria database"}, "values": {"unscreened_plasma_energy_of_free_electrons_eV": 2.9, "least_unscreened_plasma_energy_over_polarisations_eV": 2.64, "polarisation_of_plasmon_and_onset": "across c", "lowest_plasmon_eV": 9.19, "interband_onset_eV": null, "reflectance_percent": {"450 nm": 59, "550 nm": 65, "633 nm": 67, "650 nm": 67}, "permittivity_at_633_nm": {"ε1": 0.66, "ε2": 51}, "dip_in_reflectance": {"wavelength_nm": 480, "reflectance_percent": 55}, "interband_ε2": {"0.5 eV": 2.2, "0.75 eV": 8.1, "1 eV": 19, "1.25 eV": 36, "1.5 eV": 46, "2 eV": 48, "3 eV": 32, "5 eV": 6.6}, "colour_CIELAB": {"L*": 84, "a*": 3, "b*": 5, "C*": 6}, "sunlight_absorbed_by_an_opaque_piece_percent": 39, "daylight_through_a_10_nm_film_percent": 12, "width_of_hyperbolic_range_eV": 0.0, "absorption_of_a_small_sphere_in_water_um2_per_um3": {"400 to 700 nm": 8.1, "700 to 1350 nm": 1.7}, "mean_interband_ε2_from_800_to_2500_nm": 23}, "ground_state": {"method": "r²SCAN", "program": "dft", "energy_above_hull_meV_per_atom": 0, "magnetic_order": "none"}, "notes_on_the_results": {"notes": ["The free electrons' plasma energy is 2.90 eV (3.0 across c and 2.6 along c). The plasmon is given for light polarised across c, where the crystal conducts best. That polarisation's ε₁ first rises through zero at 0.46 eV, but with an ε₂ of 10 that is too damped to count as a plasmon. The lowest zero that is sharp, or has little loss, is the plasmon at 9.19 eV.", "Up to 8 eV, the mean ε₂ of the transitions between bands has local peaks of 55 at 1.8 eV and 34 at 2.9 eV. For light polarised across c, the ε₂ of the transitions between bands is already over 1 at 0.3 eV, the lowest energy that is looked at, so no onset is given. A clear window, in which it stays under 1 just above the plasmon, is looked for only where the plasmon lies under 5 eV.", "Between 0.5 and 5 eV, a small sphere of it in water absorbs with its most prominent peak at 2.49 eV, where its cross-section for each volume is 11 μm² per μm³ and ε is −0.27 + 23i for the polarisation that absorbs most. By 5 eV that cross-section has risen further, to 79. The sphere's plasmon needs ε₁ near −3.5 and a small ε₂."]}, "run_times": {"this_property": ["r²SCAN single point with independent-particle optics (16 atoms, 256 k-points, 128-point k-mesh for the optics, 285 bands, k·p interpolation between the k-points): 12 min on 4 vCPUs (Intel Xeon)."]}}